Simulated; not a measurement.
{"formula": "Mn2FePd8", "space_group": "C2/m", "property": "magnetic moments under pressure", "method": {"name": "r²SCAN, from cells of slightly less and more volume with the shape and atoms relaxed, at 0 K", "program": "dft", "known_error": "In our tests of r²SCAN on three strongly magnetic metals, the net moment's fall with pressure was within 12% of the measured one in two of them, but three times too small in YFe₂, and in 29 crystals whose d ln m/d ln V was 1 or more, another meta-GGA found no magnetic order in half, and typically differed by a factor of two in the rest."}, "notes": ["The remaining notes are on the crystal's structure and ground state.", "r²SCAN puts the magnetic metals Cr, Fe and Co too low in energy beside many of their compounds, so one that has been made can seem unstable, most of all where that element is among its competing phases.", "r²SCAN can give a metal moments that are too large, or that the real one lacks, and can choose the wrong order."], "structure": {"cell": {"a": 13.873, "b": 3.969, "c": 6.102, "beta": 105.64}, "sites": [["Mn", "4i", 0.2759, 0, 0.3547], ["Fe", "2a", 0, 0, 0], ["Pd", "4i", 0.0951, 0, 0.4516], ["Pd", "4i", 0.1784, 0, 0.914], ["Pd", "4i", 0.3596, 0, 0.812], ["Pd", "4i", 0.4573, 0, 0.2684]], "relaxed_in": "r²SCAN", "starting_structure": "a calculated one from the Alexandria database"}, "values": {"log_moment_slope_with_log_volume": 0.32, "hydrostatic_bulk_modulus_GPa": 164}, "ground_state": {"method": "r²SCAN", "program": "dft", "energy_above_hull_meV_per_atom": 24, "magnetic_order": "antiferromagnetic"}, "notes_on_the_results": {"notes": ["With 2% less and more volume (steps of 0.02 in ln V), and the shape and atoms relaxed, in the same magnetic order, the pressure changes by +3.46 and −3.12 GPa, which is a bulk modulus of 164 GPa. Each 1% of volume changes a by 0.31%, b by 0.38% and c by 0.31%, and the angles too.", "The integral of the spin density's size, which is 1.22 μB per atom, changes by −0.65% when squeezed and by +0.62% when stretched, so d ln m/d ln V is 0.32."]}, "run_times": {"this_property": ["r²SCAN relaxation in a fixed cell, 9 runs (22 atoms, 280 k-points, spin-polarised): from 52 s (1 step) to 2.6 min (3 steps) on 16 vCPUs, summing to 15 min."]}}